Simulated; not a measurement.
{"formula": "SrSe", "space_group": "Fm-3m", "property": "large polarons", "method": {"name": "r²SCAN+rVV10, by Fröhlich's model and Feynman's solution of it, from the band masses, the Born charges and the vibrations at Γ, with the response to a field in r²SCAN", "program": "dft", "known_error": "In our tests on six simple semiconductors and halides, the electrons' coupling lay within 20% of the value that follows from measurements in five (listed by Devreese, arXiv:cond-mat/0004497) and was half of it in CuCl (whose measured phonon we took from memory), and holes, edges of d or f bands and compounds of Pb, Bi or Po weren't tested."}, "notes": ["Spin–orbit coupling is left out. Where the edge is made of the p, d or f levels of Se, it can change a mass severalfold, and the other values change with the mass.", "Masses are in electron masses, at the polar phonons' energy from each band edge, and α is the Fröhlich coupling. The model leaves out short-range forces, which can trap a carrier whatever its α.", "The remaining notes are on the crystal's structure and ground state.", "The gap in r²SCAN+rVV10 is typically 20 to 30% too narrow, by our tests."], "structure": {"cell": {"a": 6.242}, "sites": [["Sr", "4a", 0, 0, 0], ["Se", "4b", 0.5, 0.5, 0.5]], "relaxed_in": "r²SCAN+rVV10", "starting_structure": "a measured one from the Crystallography Open Database"}, "values": {"electron_frohlich_coupling": 1.71, "electron_polaron_binding_meV": 45, "electron_polaron_mass_m_e": 0.56, "hole_frohlich_coupling": 2.16, "hole_polaron_binding_meV": 57, "hole_polaron_mass_m_e": 1.2, "mean_longitudinal_polar_phonon_meV": 26}, "ground_state": {"method": "r²SCAN+rVV10", "program": "dft", "energy_above_hull_meV_per_atom": 0, "magnetic_order": "none"}, "notes_on_the_results": {"notes": ["ε∞ is 4.72 and ε₀ is 10.2, and 1/ε∞ − 1/ε₀, as a mean over directions, is 0.114. The longitudinal polar modes that screen most lie at about 26 meV.", "Electrons, at X: the conductivity mass is 0.39, and α uses ⟨√m⟩² = 0.43. Summed over the polar modes, α is 1.71, and with a mean phonon of 26 meV the length √(ħ/2mω) is 18.7 Å. The polaron is bound by 44.7 meV, and its mass is 0.56. With the band's anisotropy, the coupling is taken to add to the polaron's mass as α = 1.93 would in a round band. By direction and band, the masses run from about 0.29 to 1.2 or more, so one mass stands for them only roughly.", "Holes, at Γ: the conductivity mass is 0.78, and α uses ⟨√m⟩² = 0.67, over 3 bands. Summed over the polar modes, α is 2.16, and with a mean phonon of 26 meV the length √(ħ/2mω) is 14.9 Å. The polaron is bound by 56.6 meV, and its mass is 1.2. The bands' mixing, which is left out, would make the polaron heavier. By direction and band, the masses run from about 0.20 to 1.3 or more, so one mass stands for them only roughly."]}, "run_times": {"this_property": ["r²SCAN+rVV10 finite-difference Γ-point phonons with their ground state (2 atoms, 5×5×5 k-mesh): 11 s on 4 vCPUs (Intel Xeon).", "r²SCAN DFPT permittivity and Born charges with their ground state (2 atoms, 5×5×5 k-mesh, 6×6×6 k-mesh for the field's response in a reduced basis): 19 s on 4 vCPUs (Intel Xeon).", "r²SCAN+rVV10 single point with band energies, 2 runs (2 atoms, 5×5×5 k-mesh): 2 s (bands at 49 k-points) and 3 s (bands at 56 k-points) on 4 vCPUs (AMD EPYC).", "Together these used 2.3 vCPU-minutes."]}}